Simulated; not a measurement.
{"formula": "Ba2BiIrO6", "space_group": "P-1", "property": "relaxed structure and formation energy", "method": {"name": "r²SCAN", "program": "dft", "known_error": "On oxides and halides in our tests, it missed measured formation enthalpies by 0.07 eV per atom and volumes by 1% on average. Its competing phases and elements may have used any of our builds. Put on one zero, their energies agreed within 0.13 meV per atom in nine of ten, but about one magnetic run in fifty ended in another state."}, "notes": ["A learned potential took the relaxation's first steps, and DFT finished it. No distortion of lower symmetry was looked for, except any that an order of spins or orbitals brings, so the crystal may be unstable against one.", "The values with spin–orbit coupling rest on a further run, with no atom moved and the spins started along c. All the others leave it out. In our tests on four compounds of Pb, formation energies lay 0.12 eV per atom below measured enthalpies on average without the coupling, and 0.03 below with it.", "The hull is built from a list of measured and predicted phases of these elements, in the same method. Most of those were relaxed by a learned potential and then loosely by DFT, which in a few left the potential's cell as it was.", "In our tests the cohesive energies of 22 transition metals missed by 0.4 eV per atom on average, and a compound carries its elements' errors in proportion.", "Without spin–orbit coupling, which lowers free atoms of Tl, Pb, Bi and Po, the cohesive energy is too high.", "A label such as O1 counts that element's sites, in the structure's order.", "The crystal's structure is within 0.1 Å of space group R-3.", "The formation energy is relative to bcc Ba, rhombohedral Bi, fcc Ir and O₂ molecules.", "Its gap is called direct or indirect in the zone of the magnetic cell, which is twice as large as the crystal's primitive cell and folds its bands.", "The magnetic orders were compared without spin–orbit coupling, which is strong on Ir, and can change which is lowest.", "r²SCAN can choose the wrong magnetic order, or give one to a crystal that really has none."], "caution": "Some of these results are doubtful; see the notes after them.", "structure": {"cell": {"a": 5.953, "b": 5.959, "c": 5.962, "alpha": 60.95, "beta": 60.95, "gamma": 60.96}, "sites": [["Ba", "2i", 0.2514, 0.2514, 0.2515], ["Bi", "1a", 0, 0, 0], ["Ir", "1h", 0.5, 0.5, 0.5], ["O", "2i", 0.2287, 0.3105, 0.7301], ["O", "2i", 0.265, 0.7761, 0.687], ["O", "2i", 0.3132, 0.7272, 0.2241]], "relaxed_in": "r²SCAN", "before_relaxation": {"source": "a calculated one from the Materials Project", "space_group": "P-1", "cell": {"a": 6.044, "b": 6.057, "c": 6.059, "alpha": 60.54, "beta": 60.72, "gamma": 60.22}, "sites": [["Ba", "2i", 0.2475, 0.2535, 0.2543], ["Bi", "1a", 0, 0, 0], ["Ir", "1h", 0.5, 0.5, 0.5], ["O", "2i", 0.2394, 0.2971, 0.7153], ["O", "2i", 0.2468, 0.7726, 0.6894], ["O", "2i", 0.3208, 0.7172, 0.2174]]}}, "values": {"formation_energy_eV_per_atom": -1.904, "energy_above_hull_meV_per_atom": 20, "cohesive_energy_eV_per_atom": 4.96, "band_gap_eV": 0.12, "gap_is_direct": false, "least_direct_gap_eV": 0.25, "density_g_per_cm3": 8.39, "volume_Å3_per_atom": 15.28, "magnetic_order": "antiferromagnetic", "kind_of_order_is_decided_in_this_method": true, "net_moment_μB_per_formula_unit": 0.0, "formation_energy_with_spin_orbit_eV_per_atom": -1.872, "band_gap_with_spin_orbit_eV": 0.13, "dimensions_of_bonding": 3, "is_polar": false, "nearest_neighbours_Å": {"Ir–O": 1.97, "Bi–O": 2.3, "Ba–O": 2.76}, "neighbours": {"Ba": "12 O at 2.76 to 3.30 Å [distorted BaO₁₂ cuboctahedron]", "Bi": "6 O at 2.30 Å [BiO₆ octahedron]", "Ir": "6 O (2 at 1.97 and 4 at 1.98 Å) [IrO₆ octahedron]", "O1": "1 Ir at 1.97 Å, 1 Bi at 2.30 Å (Ir–O–Bi 167°) and 4 Ba at 2.78 to 3.27 Å", "O2": "1 Ir at 1.98 Å, 1 Bi at 2.30 Å (Ir–O–Bi 165°) and 4 Ba (1 at 2.76, 2 at 2.99 and 1 at 3.30 Å)", "O3": "1 Ir at 1.98 Å, 1 Bi at 2.30 Å (Ir–O–Bi 165°) and 4 Ba at 2.76 to 3.29 Å"}, "shortest_distances_of_other_pairs_Å": {"Ba–Ir": 3.6, "Ba–Bi": 3.64}, "lowest_mixture_of_other_formulas": [{"formula": "Ba2IrO5", "space_group": "Pnma", "share_of_atoms": 0.4, "formation_energy_eV_per_atom": -2.066, "structure_is_from": "Alexandria"}, {"formula": "BaBi2O4", "space_group": "C2/m", "share_of_atoms": 0.35, "formation_energy_eV_per_atom": -1.831, "structure_is_by_analogy": true}, {"formula": "BaIrO3", "space_group": "Pnma", "share_of_atoms": 0.25, "formation_energy_eV_per_atom": -1.826, "structure_is_from": "our own calculations"}], "energy_above_that_mixture_meV_per_atom": 20}, "notes_on_the_results": {"notes": ["Through its 12 O, Ba shares faces with 6 Ba, 4 Bi and 4 Ir, and corners with 12 Ba. Through its 6 O, Bi shares faces with 8 Ba, and corners with 6 Ir. Through its 6 O, Ir shares faces with 8 Ba, and corners with 6 Bi.", "The BaIrO₃ in the mixture lies 11 meV per atom below a measured form, which is in space group C2/m (COD 4124001).", "Spin–orbit coupling changes the gap by at most a third, and on average narrows the direct gaps by under a third of the least one, so the bands are taken not to be inverted by it.", "Without a U, the gap in r²SCAN of a compound with moments on an open d shell can be several times too narrow."]}, "run_times": {"relaxation_and_ground_state": ["r²SCAN single point (10 atoms, 4×4×4 k-mesh, spin-polarised): 16 s on 4 vCPUs (AMD EPYC).", "r²SCAN single point, 8 runs: from 10 s (20 atoms, 108 k-points, spin-polarised, light settings) to 50 s (20 atoms, 288 k-points, spin-polarised) on 16 vCPUs (AMD EPYC), summing to 2.6 min.", "r²SCAN relaxation, 3 runs (spin-polarised): from 26 s (10 atoms, 576 k-points, 2 steps) to 58 s (10 atoms, 294 k-points, 9 steps) on 16 vCPUs (AMD EPYC), summing to 2.2 min.", "r²SCAN single point with band energies, 4 runs (20 atoms, spin-polarised): from 9 s (40 k-points, bands at 16 k-points) to 87 s (288 k-points, bands at 260 k-points) on 16 vCPUs, summing to 3.5 min.", "r²SCAN+SOC single point with band energies, 2 runs (20 atoms, 40 k-points): 1.9 min (bands at 16 k-points) and 15 min (with a search for the band edges over many further k-points) on 16 vCPUs (AMD EPYC).", "Together these used 6.9 vCPU-hours."]}}